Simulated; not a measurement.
{"formula": "Sr5(O2)(PO4)3", "space_group": "P6_3/m", "property": "a calculation that gave no result", "of": {"calculation": "the vibrations' shifts with pressure"}, "method": {"name": "the vibrations' shifts with pressure, for the crystal as relaxed in r²SCAN", "program": "dft"}, "notes": ["The remaining notes are on the crystal's structure and ground state.", "r²SCAN can give a metal moments that are too large, or that the real one lacks, and can choose the wrong order."], "caution": "The crystal's structure or ground state is in some doubt; see the notes after the results.", "structure": {"cell": {"a": 9.777, "c": 7.273}, "sites": [["Sr", "4f", "1/3", "2/3", 0.0001], ["Sr", "6h", 0.0121, 0.2553, 0.25], ["P", "6h", 0.4026, 0.3694, 0.25], ["O", "4e", 0, 0, 0.0908], ["O", "6h", 0.1477, 0.6673, 0.25], ["O", "6h", 0.5344, 0.1196, 0.25], ["O", "12i", 0.0866, 0.3492, 0.5782]], "relaxed_in": "r²SCAN", "starting_structure": "a calculated one from the Alexandria database"}, "ground_state": {"method": "r²SCAN", "program": "dft", "energy_above_hull_meV_per_atom": 0, "magnetic_order": "antiferromagnetic"}, "notes_on_the_results": {"notes": ["It was stopped before it finished.", "The remaining notes are on the crystal's structure and ground state.", "The crystal's O₂ or O₃ groups have unpaired electrons, which r²SCAN spreads into a band. The superoxides of K, Rb and Cs are really insulators (Kováčik et al., 2012, arXiv:1206.1423), and this crystal may well be one too."]}, "run_times": {"this_calculation": ["r²SCAN relaxation in a fixed cell, 9 runs (88 atoms, 36 k-points, spin-polarised): from 2.3 min (4 steps) to 6.5 min (5 steps) on 16 vCPUs (AMD EPYC), summing to 32 min.", "r²SCAN finite-difference Γ-point phonons with their ground state, unfinished (88 atoms, 80 k-points, spin-polarised): 20 h on 16 vCPUs (Intel Xeon).", "Together these used 329 vCPU-hours."]}}